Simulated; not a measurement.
{"material": "amorphous Zr₁O₁.₂₂N₀.₅₂ on 4H-SiC", "family": "amorphous insulators on GaN and silicon carbide", "design": {"channel": "4H-SiC", "host": "Zr", "guest": "Zr", "share": 0.3, "nitrogen": 0.3}, "what": "one cell of amorphous Zr₁O₁.₂₂N₀.₅₂", "formula": "Zr38N20O46", "method": "Quenched from the melt with the learned potential PET-MAD, which also gave the vibrations, and relaxed with its cell in r²SCAN (our DFT code). The gap with vibrations is from one snapshot, so its difference from the gap at rest is noisy. A gap is at Γ. It passes over one filled level for every 20 anions, and up to as many empty ones that are spread over fewer than ten atoms. The optical permittivity is from r²SCAN in VASP.", "check_against_measurements": {"summary": "Barriers for holes were compared with 18 photoemission values from three groups, mostly of simple oxides on GaN. A change of insulator within one group's values was 0.63 eV off, against 1.03 eV for predicting no change, but among the metal oxides alone it was hardly better than predicting no change. Barriers for electrons failed the same check (1.6 eV off, no better than no change), and oxynitrides, the interface's own dipole and the other properties are unchecked.", "properties": {"barrier for holes": {"bar": "missed, with an error in a change of 0.63 eV, where 0.5 was allowed and predicting no change gives 1.03", "least_change_taken_as_resolved": "0.65 eV"}}, "failed": {"barrier for electrons": "an error in a change of 1.63 eV, against a bar of 0.50 and 1.60 for predicting no change"}}, "known_limit": "Against 12 measured cases on GaN and SiC, ten of this method's conduction edges were within about 0.8 eV, as often high as low. MgO's was about 3 eV too low, and that of an oxide of Al and Ti 1.5 eV too high. So a change in the barrier for electrons between insulators was no better than predicting none.", "caveats": ["By our own rule, a cell is partly crystallised if its cations' strongest Bragg peak is over half a perfect crystal's. Glassy ones have 0.15 to 0.4 of it, and some lie between.", "The hybrid's gaps of these glasses can miss those of real films by about 2 eV either way. Silica's is 9.9 eV against a measured 8.9 (Afanas'ev and Stesmans, 2000), and MgO's barriers on GaN are 2.3 eV for holes and 0.1 for electrons, against a measured 1.2 and 2.8 (Supardan and colleagues, 2019)."], "quench_ps": 13.8, "partly_crystallised": false, "density_g_cm3": 5.314, "optical_permittivity_zz": 5.618, "gap_ev": {"r2scan": 3.067, "hse06": 3.915, "dielectric_dependent_pbe0": 4.081, "dielectric_dependent_pbe0_with_vibrations": 3.79}, "cations": {"Zr": {"anions_around": 6.079, "median_bond_angstrom": 2.143}}, "largest_force_left_ev_angstrom": 0.053, "structure_from_learned_potential": {"lattice_angstrom": [[11.197, 0.0, 0.0], [0.0, 11.197, 0.0], [0.0, 0.0, 11.197]], "sites_fractional": [["N", 0.5789, 0.4787, 0.7109], ["O", 0.8418, 0.9848, 0.0499], ["Zr", 0.5048, 0.3147, 0.7248], ["O", 0.9027, 0.1546, 0.8521], ["Zr", 0.3803, 0.14, 0.5236], ["Zr", 0.4385, 0.3403, 0.3065], ["O", 0.8892, 0.6452, 0.4085], ["N", 0.9837, 0.7012, 0.986], ["Zr", 0.2497, 0.1082, 0.7878], ["O", 0.6118, 0.3655, 0.2909], ["O", 0.5299, 0.8684, 0.7409], ["O", 0.0111, 0.1093, 0.344], ["Zr", 0.1608, 0.9951, 0.2457], ["O", 0.3843, 0.3113, 0.1435], ["O", 0.6744, 0.0804, 0.4697], ["Zr", 0.2605, 0.8961, 0.5013], ["Zr", 0.9049, 0.8338, 0.1209], ["N", 0.2219, 0.0647, 0.4367], ["Zr", 0.3798, 0.6544, 0.0152], ["O", 0.5052, 0.7914, 0.0833], ["Zr", 0.5755, 0.0408, 0.7875], ["O", 0.2662, 0.9426, 0.6848], ["Zr", 0.9541, 0.2447, 0.2293], ["Zr", 0.0611, 0.7369, 0.3722], ["O", 0.6641, 0.5819, 0.3397], ["Zr", 0.5606, 0.9867, 0.3483], ["O", 0.6983, 0.2621, 0.984], ["O", 0.7813, 0.4976, 0.8829], ["Zr", 0.7234, 0.8147, 0.6796], ["O", 0.3848, 0.6147, 0.2041], ["N", 0.1005, 0.9801, 0.847], ["Zr", 0.0231, 0.0865, 0.9807], ["O", 0.9076, 0.2177, 0.0599], ["Zr", 0.0867, 0.1713, 0.5147], ["O", 0.7362, 0.9922, 0.7228], ["N", 0.0756, 0.921, 0.0884], ["Zr", 0.854, 0.0237, 0.4163], ["Zr", 0.6131, 0.5702, 0.8615], ["O", 0.0182, 0.4555, 0.8952], ["N", 0.7726, 0.7087, 0.1804], ["O", 0.6505, 0.2042, 0.735], ["Zr", 0.107, 0.4484, 0.3371], ["Zr", 0.8309, 0.1528, 0.6858], ["N", 0.1615, 0.2201, 0.9141], ["Zr", 0.5938, 0.6735, 0.1856], ["O", 0.9625, 0.8757, 0.2989], ["N", 0.4516, 0.3183, 0.5496], ["Zr", 0.8991, 0.4, 0.5577], ["N", 0.786, 0.1632, 0.2642], ["O", 0.1087, 0.3863, 0.1668], ["N", 0.8627, 0.2208, 0.5094], ["N", 0.3189, 0.8195, 0.9478], ["Zr", 0.135, 0.8251, 0.9435], ["Zr", 0.2792, 0.3991, 0.5492], ["O", 0.1119, 0.1516, 0.145], ["O", 0.4396, 0.6448, 0.8406], ["N", 0.9832, 0.0525, 0.6067], ["O", 0.7284, 0.9181, 0.3218], ["O", 0.9033, 0.7904, 0.7413], ["Zr", 0.5875, 0.5276, 0.5313], ["N", 0.0929, 0.8037, 0.5391], ["O", 0.0814, 0.3691, 0.5164], ["N", 0.3186, 0.0333, 0.1642], ["Zr", 0.7388, 0.751, 0.4058], ["Zr", 0.718, 0.1163, 0.0863], ["N", 0.9258, 0.3936, 0.3434], ["O", 0.5291, 0.784, 0.3323], ["O", 0.8196, 0.8715, 0.5263], ["O", 0.3415, 0.7337, 0.5753], ["O", 0.4273, 0.5163, 0.4337], ["Zr", 0.048, 0.5274, 0.0615], ["N", 0.2351, 0.4946, 0.6979], ["Zr", 0.0364, 0.8983, 0.6878], ["Zr", 0.3533, 0.6744, 0.3675], ["O", 0.4319, 0.1188, 0.7045], ["Zr", 0.8512, 0.3309, 0.9214], ["N", 0.6497, 0.6984, 0.5598], ["Zr", 0.2134, 0.4053, 0.8533], ["O", 0.7265, 0.4178, 0.5041], ["O", 0.3682, 0.0855, 0.932], ["O", 0.1563, 0.7408, 0.7689], ["Zr", 0.8341, 0.5362, 0.2612], ["O", 0.4402, 0.9658, 0.4869], ["O", 0.8665, 0.3341, 0.7236], ["Zr", 0.4405, 0.9583, 0.0503], ["O", 0.9682, 0.5622, 0.665], ["O", 0.3789, 0.337, 0.8537], ["O", 0.5993, 0.0237, 0.9585], ["N", 0.1842, 0.5858, 0.4387], ["Zr", 0.2796, 0.1915, 0.0678], ["O", 0.5696, 0.0356, 0.1744], ["N", 0.2303, 0.2212, 0.6316], ["Zr", 0.7002, 0.2529, 0.4024], ["O", 0.0292, 0.6029, 0.2332], ["O", 0.258, 0.3405, 0.3695], ["Zr", 0.3657, 0.7877, 0.7515], ["O", 0.2299, 0.5414, 0.9854], ["O", 0.7223, 0.7067, 0.8297], ["N", 0.2291, 0.8173, 0.329], ["Zr", 0.1331, 0.6292, 0.6241], ["O", 0.8804, 0.4555, 0.1], ["O", 0.551, 0.5657, 0.0355], ["Zr", 0.9027, 0.6261, 0.8326], ["O", 0.4837, 0.1708, 0.3643]]}, "structure_after_r2scan": {"lattice_angstrom": [[10.919, -0.389, 0.308], [-0.389, 11.385, 0.096], [0.308, 0.096, 11.291]], "sites_fractional": [["N", 0.5921, 0.4654, 0.7208], ["O", 0.8314, 0.9925, 0.0551], ["Zr", 0.5042, 0.3061, 0.7266], ["O", 0.8972, 0.1488, 0.8494], ["Zr", 0.3878, 0.1511, 0.5122], ["Zr", 0.457, 0.3444, 0.2761], ["O", 0.8816, 0.6452, 0.3993], ["N", 0.9928, 0.6819, 0.9693], ["Zr", 0.2441, 0.1076, 0.7748], ["O", 0.6439, 0.382, 0.2757], ["O", 0.516, 0.8614, 0.7465], ["O", 0.0128, 0.1295, 0.3383], ["Zr", 0.1512, 0.0092, 0.2431], ["O", 0.4037, 0.3018, 0.1243], ["O", 0.6708, 0.0735, 0.4641], ["Zr", 0.2617, 0.9029, 0.4918], ["Zr", 0.8805, 0.8626, 0.1621], ["N", 0.2268, 0.0727, 0.4192], ["Zr", 0.3758, 0.6477, 0.0342], ["O", 0.4953, 0.7883, 0.1008], ["Zr", 0.5561, 0.0364, 0.7889], ["O", 0.229, 0.9693, 0.6571], ["Zr", 0.9602, 0.2585, 0.2147], ["Zr", 0.0684, 0.734, 0.3685], ["O", 0.6364, 0.588, 0.3536], ["Zr", 0.5715, 0.9788, 0.3429], ["O", 0.6916, 0.263, 0.9865], ["O", 0.7851, 0.4918, 0.8907], ["Zr", 0.7104, 0.8118, 0.6883], ["O", 0.3875, 0.6001, 0.2287], ["N", 0.0909, 0.9763, 0.8474], ["Zr", 0.0138, 0.082, 0.9777], ["O", 0.9068, 0.2217, 0.0511], ["Zr", 0.0952, 0.1732, 0.5046], ["O", 0.7222, 0.9907, 0.7229], ["N", 0.0577, 0.9194, 0.0909], ["Zr", 0.8543, 0.0339, 0.4252], ["Zr", 0.6116, 0.5472, 0.877], ["O", 0.0244, 0.4282, 0.9104], ["N", 0.7776, 0.7028, 0.19], ["O", 0.6464, 0.1987, 0.7437], ["Zr", 0.1235, 0.4551, 0.3261], ["Zr", 0.8264, 0.1488, 0.689], ["N", 0.1609, 0.2114, 0.9045], ["Zr", 0.5926, 0.6745, 0.1933], ["O", 0.9827, 0.8891, 0.3172], ["N", 0.47, 0.3291, 0.5477], ["Zr", 0.9059, 0.3968, 0.5498], ["N", 0.7817, 0.1703, 0.2612], ["O", 0.1111, 0.3825, 0.1643], ["N", 0.8521, 0.22, 0.5121], ["N", 0.3155, 0.8042, 0.9535], ["Zr", 0.1249, 0.8259, 0.9477], ["Zr", 0.2855, 0.4079, 0.5499], ["O", 0.1133, 0.1507, 0.1324], ["O", 0.4399, 0.6288, 0.8573], ["N", 0.9745, 0.0511, 0.5938], ["O", 0.7526, 0.9202, 0.3072], ["O", 0.8946, 0.7935, 0.7383], ["Zr", 0.5881, 0.5179, 0.5428], ["N", 0.0867, 0.7983, 0.5385], ["O", 0.0928, 0.3627, 0.5061], ["N", 0.3132, 0.0378, 0.143], ["Zr", 0.7364, 0.7497, 0.4134], ["Zr", 0.7136, 0.1223, 0.0853], ["N", 0.936, 0.3964, 0.3471], ["O", 0.5414, 0.7914, 0.3421], ["O", 0.8019, 0.8771, 0.5267], ["O", 0.3317, 0.7478, 0.5791], ["O", 0.4182, 0.5447, 0.488], ["Zr", 0.0381, 0.531, 0.0644], ["N", 0.2363, 0.4973, 0.7012], ["Zr", 0.0368, 0.9068, 0.679], ["Zr", 0.3581, 0.6778, 0.3869], ["O", 0.4307, 0.1171, 0.6873], ["Zr", 0.8547, 0.3252, 0.9078], ["N", 0.6466, 0.6916, 0.5721], ["Zr", 0.2107, 0.4057, 0.8586], ["O", 0.74, 0.4294, 0.4823], ["O", 0.3723, 0.0717, 0.9085], ["O", 0.1647, 0.7475, 0.7692], ["Zr", 0.8054, 0.5119, 0.2849], ["O", 0.4407, 0.9792, 0.4778], ["O", 0.8714, 0.3288, 0.7195], ["Zr", 0.4341, 0.9472, 0.0473], ["O", 0.9675, 0.5605, 0.667], ["O", 0.3783, 0.3274, 0.8636], ["O", 0.594, 0.0219, 0.9572], ["N", 0.1805, 0.5898, 0.4447], ["Zr", 0.2918, 0.1873, 0.0399], ["O", 0.5629, 0.026, 0.1756], ["N", 0.2373, 0.2244, 0.6199], ["Zr", 0.6993, 0.2524, 0.3984], ["O", 0.0745, 0.6057, 0.2276], ["O", 0.2886, 0.3665, 0.3599], ["Zr", 0.3616, 0.7531, 0.7659], ["O", 0.2309, 0.5317, 0.9921], ["O", 0.7103, 0.6941, 0.8352], ["N", 0.2437, 0.8179, 0.33], ["Zr", 0.1392, 0.6384, 0.6225], ["O", 0.8749, 0.452, 0.1254], ["O", 0.5458, 0.5655, 0.0519], ["Zr", 0.8969, 0.6328, 0.8258], ["O", 0.5023, 0.1909, 0.3532]]}, "run_times": ["r²SCAN and HSE06 on the channel's crystal in our DFT code (8 atoms): 8 s on 16 vCPUs (Intel Xeon).", "melt, quench and vibrations of the glass with PET-MAD, 6 runs (104 atoms): 971 to 1,063 s each on 4 vCPUs (Intel Xeon).", "r²SCAN relaxation of the glass in our DFT code, 6 runs (104 atoms): 170 to 737 s each on 16 vCPUs (AMD EPYC, Intel Xeon).", "levels of the glass in our DFT code, once with HSE06 and twice with dielectric-dependent PBE0, 6 runs (104 atoms): 196 to 288 s each on 16 vCPUs (AMD EPYC).", "melt and quench of the insulator on the channel with PET-MAD, 10 runs (277 atoms): 1,264 to 1,665 s each on 16 vCPUs (AMD EPYC).", "r²SCAN relaxation of the stack in our DFT code, 10 runs (373 atoms): 171 to 679 s each on 16 vCPUs (AMD EPYC, Intel Xeon)."]}